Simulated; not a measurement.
{"formula": "TiNbNi2", "space_group": "P4/mmm", "property": "relaxed structure and formation energy", "method": {"name": "r²SCAN", "program": "dft", "known_error": "On alloys and other crystals with few anions or none in our tests, it missed measured formation enthalpies by 0.05 eV per atom and volumes by 1.5% on average. Its competing phases and elements may have used any of our builds. Put on one zero, their energies agreed within 0.13 meV per atom in nine of ten, but about one magnetic run in fifty ended in another state."}, "notes": ["A learned potential took the relaxation's first steps, and DFT finished it. No distortion of lower symmetry was looked for, except any that an order of spins or orbitals brings, so the crystal may be unstable against one.", "The hull is built from a list of measured and predicted phases of these elements, in the same method. Most of those were relaxed by a learned potential and then loosely by DFT, which in a few left the potential's cell as it was.", "In our tests the cohesive energies of 22 transition metals missed by 0.4 eV per atom on average, and a compound carries its elements' errors in proportion.", "The states at the Fermi level are averaged over about 0.1 eV.", "The formation energy is relative to ω-Ti (lower in r²SCAN than its usual form), bcc Nb and ferromagnetic fcc Ni.", "Our list of phases has no other structure of this formula, so none was compared."], "values": {"formation_energy_eV_per_atom": -0.243, "energy_above_hull_meV_per_atom": 90, "cohesive_energy_eV_per_atom": 5.35, "band_gap_eV": 0.0, "states_at_fermi_level_per_eV_per_atom": 0.81, "unenhanced_sommerfeld_coefficient_mJ_per_K2_per_mol_of_atoms": 1.92, "density_g_per_cm3": 7.8, "volume_Å3_per_atom": 13.74, "magnetic_order": "none", "dimensions_of_bonding": 3, "is_polar": false, "nearest_neighbours_Å": {"Ti–Ni": 2.49, "Nb–Ni": 2.76}, "neighbours": {"Ti": "8 Ni at 2.49 Å, 4 Ti at 2.92 Å and 2 Nb at 3.23 Å", "Nb": "8 Ni at 2.76 Å, 4 Nb at 2.92 Å and 2 Ti at 3.23 Å", "Ni": "4 Ti at 2.49 Å, 4 Nb at 2.76 Å and 5 Ni (1 at 2.77 and 4 at 2.92 Å)"}, "lowest_mixture_of_other_formulas": [{"formula": "TiNi3", "space_group": "P6_3/mmc", "share_of_atoms": 0.5, "formation_energy_eV_per_atom": -0.465, "structure_is_from": "the Materials Project"}, {"formula": "TiNi", "space_group": "Cmcm", "share_of_atoms": 0.25, "formation_energy_eV_per_atom": -0.4, "structure_is_from": "the Materials Project"}, {"formula": "Nb", "share_of_atoms": 0.25}], "energy_above_that_mixture_meV_per_atom": 90}, "structure": {"cell": {"a": 2.917, "c": 6.457}, "sites": [["Ti", "1a", 0, 0, 0], ["Nb", "1b", 0, 0, 0.5], ["Ni", "2h", 0.5, 0.5, 0.2149]], "relaxed_in": "r²SCAN", "before_relaxation": {"source": "a calculated one from the Alexandria database", "space_group": "P4/mmm", "cell": {"a": 2.938, "c": 6.513}, "sites": [["Ti", "1a", 0, 0, 0], ["Nb", "1b", 0, 0, 0.5], ["Ni", "2h", 0.5, 0.5, 0.216]]}}, "notes_on_the_results": {"notes": ["No lower state came from starting with parallel or opposed spins."]}, "run_times": {"relaxation_and_ground_state": ["The learned potential PET-OMat, first guess at the structure, which DFT may not use (4 atoms): 8 s on 4 vCPUs (Intel Xeon).", "r²SCAN single point, 16 runs: from 5 s (4 atoms, 576 k-points, spin-polarised, light settings) to 27 s (8 atoms, 288 k-points, spin-polarised, light settings) on 4 vCPUs, summing to 2.8 min.", "r²SCAN relaxation (4 atoms, 648 k-points, 6 steps): 9 s on 4 vCPUs (AMD EPYC).", "r²SCAN relaxation (4 atoms, 3,584 k-points, 6 steps): 8 s on 16 vCPUs (AMD EPYC).", "r²SCAN single point with band energies (4 atoms, 768 k-points, bands at 325 k-points): 10 s on 4 vCPUs (AMD EPYC).", "Together these used 15 vCPU-minutes."]}}